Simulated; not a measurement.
{"formula": "NaBS2", "space_group": "R-3c", "property": "point defect", "of": {"defect": "B vacancy"}, "method": {"name": "r²SCAN supercell at one k-point, searched from several starting structures in PBEsol, corrected for its size, and set against HSE06's band edges", "program": "VASP 6.6.1, with our DFT code for the band edges and the permittivity, and pydefect 0.10.1 for the correction"}, "notes": ["Charges from +1 to −3 were calculated, in a supercell of 48 atoms whose images lie 10.0 Å apart. There, at one mean-value k-point, away from Γ, VASP relaxed 29 defect structures with PBEsol, and then, with r²SCAN, the best at each charge that the defect held. A relaxation stops, often at its first step in the second functional, once it is predicted to gain under 4 meV more in the first or 8 meV in the second, and that gain is counted. One that runs out of steps may have up to 50 meV left. The size correction (after Kumagai and Oba) uses a static permittivity of 7.4 to 9.5 by axis.", "Only the nearest neighbours are listed, so longer bonds may be left out.", "The remaining notes are on the crystal's structure and ground state.", "The gap in r²SCAN is typically 20 to 30% too narrow, by our tests."], "caution": "Some of these results are doubtful; see the notes after them.", "values": {"stable_charges": null, "transition_levels": null, "formation_energy_with_fermi_level_at_valence_band_top_eV": null, "formation_energy_with_fermi_level_in_mid_gap_eV": null}, "structure": {"cell": {"a": 15.09, "c": 7.475}, "sites": [["Na", "18e", 0.4624, 0, 0.25], ["B", "18e", 0.1182, 0, 0.25], ["S", "18e", 0.2354, 0, 0.25], ["S", "18e", 0.8764, 0, 0.25]], "relaxed_in": "r²SCAN", "starting_structure": "a measured one from the Crystallography Open Database"}, "ground_state": {"method": "r²SCAN", "program": "our DFT code", "energy_above_hull_meV_per_atom": 3, "magnetic_order": "none"}, "notes_on_the_results": {"notes": ["The band edges are HSE06's, by our DFT code, 3.5 eV apart. Aligned by the mean electrostatic potential, HSE06's valence-band top lies 0.42 eV below r²SCAN's, and its conduction-band bottom 0.21 eV above r²SCAN's, whose gap is 2.87 eV with the supercell's settings. Unless it is said below, a deep level stays put while those edges move, so its depth changes by that edge's shift.", "The defect's levels aren't settled, since at a charge of −2 and −3 the whole cell rearranged. Started from the same rearrangement, the perfect supercell gains nothing that matters in PBEsol, so the rearrangement is the defect's own, and reaches too far for this cell.", "The study goes on without counting those runs of the defect, so none of the numbers below is settled. As the Fermi level rises through the gap, the defect's charge goes from +1 to −1, then −3. (+1/−1) lies 1.49 eV above the valence-band top and 2.01 eV below the conduction-band bottom. It takes more than one electron at once (negative U), and there the charge 0 lies 0.44 eV higher. (−1/−3) lies 2.70 eV above the valence-band top and 0.80 eV below the conduction-band bottom. It takes more than one electron at once, but there the charge −2 lies 0.08 eV higher, so near that a negative U isn't shown.", "At a charge of −3, its 3 nearest S (at first 1.77 to 1.83 Å away) move by 0.1 to 0.6 Å outwards. At a charge of −1, one S atom nearby moves 2.7 Å, into the empty site, and then has 1 B at 1.93 Å and 1 S at 2.07 Å. At a charge of +1, one S atom nearby moves 1.7 Å away from the site, and then has 1 S at 2.08 Å, and 4 atoms have between them formed 2 S–S bonds of 2.08 Å.", "Formation energy, not settled: 1.02 eV with the Fermi level in mid-gap (−0.20 eV at the valence-band top and −2.32 eV at the conduction-band bottom), under the conditions of growth that favour the defect most, with a chemical potential, counted from the element at 0 K, of −1.42 eV for B, in equilibrium with solid Na₃BS₃ from the Materials Project, solid Na₃B₅S₉ from the Materials Project and solid Na₂B₂S₅ from the Materials Project. Under the conditions that favour it least, it costs 1.07 eV more. Where the energy is below zero, the defect would form until it had moved the Fermi level. These energies put the crystal 3 meV per atom above its competing phases of other formulas, which is within the functional's error, so it is taken as level with them, which narrows the chemical potentials' range or fixes them.", "At a charge of 0 the defect can capture a hole from the valence-band top, which frees 1.92 eV. Its luminescence isn't settled, since its levels aren't, so these numbers are only for information. The atoms then rearrange, by 24.4 amu^½ Å in mass-weighted distance, and give 1.99 eV to phonons, which is more than that, so it gives off no light. Of that relaxation, 0.42 eV is the correction for the cell's size, mostly for the ions' polarisation beyond it. The motion and its forces are only those within the cell. An atom moves by 1.5 Å or more, so that distance is too long if a like site lies nearer. By the forces that set off that motion, the phonons' mean energy is 15 meV, and so the Huang–Rhys factor is 131. The two states' parabolas cross 0.00 eV up, which is the classical barrier to capture without light. Any error in HSE06's gap passes into these energies. This capture is at the level (+1/0), 1.92 eV above the valence-band top and 1.57 eV below the conduction-band bottom. That isn't among the levels above, since the state at a charge of 0 misses being stable by 0.44 eV where it comes nearest. In that state, with one unpaired electron and 70% of the atoms' spin on two S, one S atom nearby moves 2.6 Å, into the empty site, and then has 1 B at 2.00 Å and 1 S at 2.05 Å.", "At a charge of −2 and −3 at least one starting structure didn't settle, or rearranged the whole cell, and is left out. At a charge of −1 or above, the vacancy's holes can bond the anions around it in many ways. So further starting structures brought those anions together, or moved one towards the empty site. The most promising new structures, if any, were also relaxed in r²SCAN, and count where it finds them clearly lower. A still lower one isn't ruled out.", "These further numbers aren't settled. States at a charge of −2 and −3 aren't counted, since the whole cell rearranged. If they are counted, then by r²SCAN's own states, at +1, 0, −1, −2 and −3, (−1/−3) lies 1.19 eV below the conduction-band bottom, and the uncounted state at a charge of −2 misses being stable by 0.43 eV."], "on_the_method": {"known_error": "This sort of defect wasn't checked systematically, but donors' levels deeper than 0.1 eV were 0.4 eV from measured ones on average, and anion vacancies' 0.6 eV; formation energies were 0.5 eV off for Schottky and Frenkel pairs, nearly all in halides, and a like calculation of neutral oxygen vacancies was 0.8 eV off."}}, "run_times": {"this_property": ["Our DFT code, r²SCAN single point (24 atoms, 3×3×3 k-mesh): 10 s on 4 vCPUs (Intel Xeon).", "Our DFT code, HSE06 single point with band energies (24 atoms, 3×3×3 k-mesh, bands at 2 k-points): 94 s on 16 vCPUs (Intel Xeon).", "Our DFT code, r²SCAN single point with band energies (24 atoms, 54 k-points, bands at 4 k-points): 15 s on 4 vCPUs (Intel Xeon).", "Our DFT code, r²SCAN DFPT Γ-point phonons, permittivity and Born charges with their ground state (24 atoms, 32 k-points, further k-points of its own for the field's response): 1.8 min on 16 vCPUs (Intel Xeon).", "pydefect, finite-size charge corrections, 33 runs: 2 to 3 s each on 4 vCPUs, summing to 79 s.", "Its runs, timed or not, include those on the perfect crystal, and any on an element, but not those behind its hull of competing phases."]}}